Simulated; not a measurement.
{"formula": "Cu3GaAl2Se6", "space_group": "C2", "property": "surface energy and band edges", "of": {"face": "(1 1 -2)", "terminations": ["3 Cu, with 3 Se at 0.62 Å, 3 Cu at 1.25 Å, 3 Se at 1.88 Å and Ga2Al at 2.50 Å beneath it as cut", "3 Se, with 3 Al at 0.63 Å, 3 Se at 1.25 Å and Ga2Al at 1.87 Å beneath it as cut"]}, "method": {"name": "r²SCAN on a slab, with HSE06 for the band edges that are marked so", "program": "dft", "known_error": "In our tests on ten faces, ionisation energies were on average 0.4 eV off in HSE06 and 0.8 in r²SCAN, and up to 1.1 and 1.7 too low (MgO), and seven faces' affinities 0.3 and 0.4 eV off on average, and up to 0.9 and 1.2; the surface energy is untested."}, "notes": ["The cut breaks 8.6 Cu–Se (2.41 to 2.43 Å) and 2.9 Al–Se (2.41 Å) bonds per nm², for the two new faces together.", "The slab's two sides differ, so its energy and stress are their means, and any pair of numbers is in the order of the terminations.", "The slab is bare and stoichiometric. A learned potential (PET-OMat) chose its cut and starting positions, from which r²SCAN relaxed it, with its middle held. A reconstruction may have been missed.", "The remaining notes are on the crystal's structure and ground state.", "r²SCAN puts Cu's and Ag's filled d levels too high, so such a compound's gap is typically 0.6 to 1.1 eV too narrow, and can close."], "caution": "Some of these results are doubtful; see the notes after them.", "values": {"mean_surface_energy_J_per_m2": 0.49, "ionisation_energy_eV": [5.09, 5.31], "electron_affinity_eV": [3.97, 4.19], "ionisation_energy_hse06_eV": [5.69, 5.91], "electron_affinity_hse06_eV": [3.77, 3.99], "mean_tensile_surface_stress_averaged_over_directions_N_per_m": 0.0, "outer_atoms_move_out_from_slab_middle_A": [{"Cu": -0.97}, {"Se": -0.05}]}, "structure": {"cell": {"a": 7.919, "b": 11.061, "c": 12.521, "beta": 108.43}, "sites": [["Cu", "2a", 0, 0, 0], ["Cu", "2b", 0, 0.2517, 0.5], ["Cu", "4c", 0.1665, 0.5008, 0.3336], ["Cu", "4c", 0.1666, 0.75, 0.8328], ["Ga", "4c", 0.1668, 0.2505, 0.8337], ["Al", "2a", 0, 0.5005, 0], ["Al", "2b", 0, 0.7507, 0.5], ["Al", "4c", 0.1669, 1.0006, 0.3334], ["Se", "4c", 0.0822, 0.6245, 0.1665], ["Se", "4c", 0.0814, 0.8758, 0.6656], ["Se", "4c", 0.0834, 0.3765, 0.6662], ["Se", "4c", 0.0845, 0.1244, 0.1669], ["Se", "4c", 0.25, 0.3762, 0.0013], ["Se", "4c", 0.2495, 0.626, 0.5011]], "relaxed_in": "r²SCAN", "starting_structure": "a guess, made by putting other elements into another crystal's structure, and relaxing or resizing it with learned potentials", "slab": {"atoms": 120, "thickness_A": 25.0, "surface_cell": {"a": 6.8, "b": 15.31, "gamma": 89.6}}}, "ground_state": {"method": "r²SCAN", "program": "dft", "energy_above_hull_meV_per_atom": 1, "magnetic_order": "none"}, "notes_on_the_results": {"notes": ["Relaxing forms new Cu–Cu bonds of 2.67 Å.", "It moves Cu atoms by up to 1.2 Å, so the values are of a face that has rearranged, and may no longer end as it was cut.", "Another cut of this face gives 0.46 J/m², as the mean of its two sides."]}, "run_times": {"this_property": ["The learned potential PET-OMat, first guess at the structure, which DFT may not use (24 atoms): 9 s on 4 vCPUs (AMD EPYC).", "The learned potential PET-OMat, screening and relaxations of candidate slabs, 5 runs: from 54 s (at most 128 atoms, 1 face) to 8.3 min (at most 128 atoms, 16 faces) on 16 vCPUs, summing to 12 min.", "r²SCAN single point, 23 runs: from 21 s (72 atoms, 2 k-points, cell with vacuum) to 13 min (144 atoms, 24 k-points, cell with vacuum) on 16 vCPUs (AMD EPYC), summing to 48 min.", "r²SCAN single point, 8 runs (24 atoms): from 16 s (4 k-points, cell with vacuum) to 58 s (30 k-points) on 4 vCPUs (AMD EPYC), summing to 5.0 min.", "r²SCAN relaxation in a fixed cell, 12 runs (cell with vacuum): from 21 s (24 atoms, 9 k-points, 5 steps) to 4.5 min (120 atoms, 6 k-points, 5 steps) on 16 vCPUs (AMD EPYC), summing to 26 min.", "r²SCAN single point with band energies, 7 runs: from 18 s (24 atoms, 45 k-points, bands at 1 k-point) to 8.2 min (120 atoms, 6 k-points, bands at 17 k-points, cell with vacuum) on 16 vCPUs (AMD EPYC), summing to 32 min.", "r²SCAN single point with band energies (24 atoms, 12 k-points, bands at 1 k-point): 24 s on 4 vCPUs (AMD EPYC).", "HSE06 single point with band energies (24 atoms, 45 k-points, bands at 1 k-point): 63 s on 32 vCPUs (AMD EPYC).", "HSE06 single point, 6 runs (cell with vacuum): from 28 s (24 atoms, 4 k-points) to 2.2 min (72 atoms, 2 k-points) on 16 vCPUs (AMD EPYC), summing to 9.1 min.", "Together these used 35 vCPU-hours.", "These runs were for 7 cuts of its faces together."]}}